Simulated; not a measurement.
{"formula": "CaY15O24", "space_group": "C2", "property": "relaxed structure and formation energy", "method": {"name": "r²SCAN", "program": "dft", "known_error": "On oxides and halides in our tests, it missed measured formation enthalpies by 0.07 eV per atom and volumes by 1% on average. Its competing phases and elements may have used one too. Put on one zero, their energies agreed within 0.13 meV per atom in nine of ten, but about one magnetic run in fifty ended in another state."}, "notes": ["A learned potential took the relaxation's first steps, and DFT finished it. No distortion of lower symmetry was looked for, except any that an order of spins or orbitals brings, so the crystal may be unstable against one.", "The hull is built from a list of measured and predicted phases of these elements, in the same method. Most of those were relaxed by a learned potential and then loosely by DFT, which in a few left the potential's cell as it was.", "In our tests the cohesive energies of 22 transition metals missed by 0.4 eV per atom on average, and a compound carries its elements' errors in proportion.", "The states at the Fermi level are averaged over about 0.1 eV.", "A label such as Y1 counts that element's sites, in the structure's order.", "No start had opposed spins.", "The formation energy is relative to fcc Ca, hcp Y (ferromagnetic in r²SCAN, unlike the real metal; the moments lower it by about 40 meV per atom) and O₂ molecules.", "Our list of phases has no other structure of this formula, so none was compared.", "Without a U, r²SCAN can turn an insulating oxide or halide with moments into a metal.", "r²SCAN can give a metal moments that are too large, or that the real one lacks, and can choose the wrong order."], "caution": "Some of these results are doubtful; see the notes after them.", "values": {"formation_energy_eV_per_atom": -3.76, "energy_above_hull_meV_per_atom": 31, "cohesive_energy_eV_per_atom": 7.06, "band_gap_eV": 0.0, "states_at_fermi_level_per_eV_per_atom": 0.35, "unenhanced_sommerfeld_coefficient_mJ_per_K2_per_mol_of_atoms": 0.81, "density_g_per_cm3": 4.87, "volume_Å3_per_atom": 14.99, "magnetic_order": "ferromagnetic", "kind_of_order_is_decided_in_this_method": false, "net_moment_μB_per_formula_unit": 1.0, "dimensions_of_bonding": 3, "is_polar": true, "nearest_neighbours_Å": {"Y–O": 2.22, "Ca–O": 2.3}, "neighbours": {"Ca": "6 O (2 at 2.30, 2 at 2.36 and 2 at 2.42 Å)", "Y1, Y2, Y3, Y4, Y5, Y6, Y7, Y8 and Y9": "6 O at 2.22 to 2.35 Å", "O1, O2, O3, O5, O6, O7, O9, O10 and O11": "4 Y at 2.24 to 2.35 Å", "O4, O8 and O12": "3 Y at 2.22 to 2.30 Å and 1 Ca at 2.30 to 2.42 Å"}, "shortest_distances_of_other_pairs_Å": {"Y–Y": 3.5, "Ca–Y": 3.52}, "lowest_mixture_of_other_formulas": [{"formula": "Y2O3", "space_group": "Ia-3", "share_of_atoms": 0.938, "formation_energy_eV_per_atom": -3.871, "structure_is_from": "the Materials Project"}, {"formula": "CaO2", "space_group": "C2/c", "share_of_atoms": 0.037, "formation_energy_eV_per_atom": -2.161, "structure_is_from": "OQMD"}, {"formula": "CaO", "space_group": "Fm-3m", "share_of_atoms": 0.025, "formation_energy_eV_per_atom": -3.219, "structure_is_from": "the Materials Project"}], "energy_above_that_mixture_meV_per_atom": 31}, "structure": {"cell": {"a": 15.032, "b": 10.62, "c": 10.628, "beta": 135.02}, "sites": [["Ca", "2a", 0, 0.0014, 0], ["Y", "2a", 0, 0.4991, 0], ["Y", "2b", 0, 0.0642, 0.5], ["Y", "2b", 0, 0.5643, 0.5], ["Y", "4c", -0.0002, 0.7824, 0.2485], ["Y", "4c", 0.0007, 0.2814, 0.2502], ["Y", "4c", 0.2173, 0.0322, 0.4665], ["Y", "4c", 0.2175, 0.531, 0.9674], ["Y", "4c", 0.249, 0.7827, 0.2156], ["Y", "4c", 0.2503, 0.2816, 0.2827], ["O", "4c", 0.0975, 0.4116, 0.7068], ["O", "4c", 0.0983, 0.6511, 0.9894], ["O", "4c", 0.098, 0.9118, 0.489], ["O", "4c", 0.1023, 0.155, 0.2151], ["O", "4c", 0.1291, 0.6404, 0.4777], ["O", "4c", 0.1298, 0.141, 0.7816], ["O", "4c", 0.1299, 0.4236, 0.2813], ["O", "4c", 0.1337, 0.918, 0.9766], ["O", "4c", 0.14, 0.1829, 0.5215], ["O", "4c", 0.14, 0.3796, 0.0203], ["O", "4c", 0.1407, 0.6827, 0.7605], ["O", "4c", 0.1458, 0.8769, 0.2693]], "relaxed_in": "r²SCAN", "before_relaxation": {"source": "a guess, made by putting other elements into another crystal's structure, and relaxing or resizing it with learned potentials", "space_group": "C2", "cell": {"a": 15.031, "b": 10.634, "c": 10.632, "beta": 134.98}, "sites": [["Ca", "2a", 0, 0, 0], ["Y", "2a", 0, 0.4992, 0], ["Y", "2b", 0, 0.0648, 0.5], ["Y", "2b", 0, 0.5646, 0.5], ["Y", "4c", 0.0001, 0.7829, 0.248], ["Y", "4c", 0.0012, 0.2808, 0.2504], ["Y", "4c", 0.2162, 0.0317, 0.4645], ["Y", "4c", 0.2177, 0.5308, 0.9673], ["Y", "4c", 0.2487, 0.7832, 0.2156], ["Y", "4c", 0.2498, 0.2812, 0.2828], ["O", "4c", 0.0975, 0.4118, 0.7064], ["O", "4c", 0.0984, 0.6511, 0.9902], ["O", "4c", 0.0983, 0.9114, 0.4897], ["O", "4c", 0.1021, 0.1552, 0.2143], ["O", "4c", 0.1291, 0.6399, 0.4781], ["O", "4c", 0.13, 0.141, 0.7818], ["O", "4c", 0.1298, 0.4245, 0.2809], ["O", "4c", 0.1337, 0.9183, 0.9763], ["O", "4c", 0.1397, 0.1824, 0.5211], ["O", "4c", 0.1403, 0.3799, 0.0204], ["O", "4c", 0.1413, 0.6825, 0.7613], ["O", "4c", 0.1452, 0.8769, 0.2683]]}}, "notes_on_the_results": {"notes": ["The relaxed crystal is itself among the listed phases, one built by analogy with a form of SmY₁₅O₂₄.", "The magnetic order is undecided, since no order with opposed spins was tried.", "Its Fermi level lies less than 0.1 eV below a gap of about 4.6 eV, with 1 hole between them for every 40 atoms. A functional without exact exchange, or a high symmetry, can spread out a carrier that the real crystal traps."]}, "run_times": {"relaxation_and_ground_state": ["The learned potential PET-MAD, first guess at the structure, which DFT may not use (40 atoms): 10 s on 4 vCPUs (AMD EPYC).", "r²SCAN single point, 6 runs (40 atoms): from 15 s (32 k-points, light settings) to 2.0 min (180 k-points, spin-polarised) on 16 vCPUs (AMD EPYC), summing to 3.9 min.", "r²SCAN relaxation, 2 runs (40 atoms, 4×4×4 k-mesh): 31 s (4 steps) and 81 s (spin-polarised, 5 steps) on 16 vCPUs (AMD EPYC).", "r²SCAN single point with band energies, 2 runs (40 atoms, 180 k-points, spin-polarised): 3.5 min (bands at 46 k-points) and 4.2 min (bands at 144 k-points) on 16 vCPUs (AMD EPYC).", "Together these used 3.6 vCPU-hours."]}}